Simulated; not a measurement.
{"formula": "Ca4YZn5", "space_group": "P4/mmm", "property": "electric field gradients and quadrupole couplings", "method": {"name": "r²SCAN", "program": "dft", "known_error": "In our tests on 74 crystals, 83 quadrupole couplings of various elements lay typically 10% from the measured ones, and within 25% four times in five, though small ones can be far off."}, "notes": ["The gradients are for atoms at rest. Vzz is the tensor's principal value of largest size. A coupling is the size of eQVzz/h, for the isotope's tabulated quadrupole moment Q (Stone, IAEA, INDC(NDS)-0833, 2021). A site's number counts its element's sites in the structure's order."], "caution": "Some of these results are doubtful; see the notes after them.", "values": {"sites": {"Ca1": {"Vzz_1e21_V_per_m2": -0.42, "asymmetry": 0.0, "isotope": "43Ca", "quadrupole_coupling_size_MHz": 0.412, "highest_NQR_line_MHz": 0.088}, "Ca2": {"Vzz_1e21_V_per_m2": -0.06, "asymmetry": 0.0, "isotope": "43Ca", "quadrupole_coupling_size_MHz": 0.054, "highest_NQR_line_MHz": 0.012}, "Y": {"Vzz_1e21_V_per_m2": 2.66, "asymmetry": 0.0}, "Zn1": {"Vzz_1e21_V_per_m2": -0.43, "asymmetry": 0.0, "Vzz_axis": "along c", "isotope": "67Zn", "quadrupole_coupling_size_MHz": 1.28, "highest_NQR_line_MHz": 0.383}, "Zn2": {"Vzz_1e21_V_per_m2": 0.36, "asymmetry": 0.0, "Vzz_axis": "along c (towards a neighbouring Zn)", "isotope": "67Zn", "quadrupole_coupling_size_MHz": 1.05, "highest_NQR_line_MHz": 0.314}, "Zn3": {"Vzz_1e21_V_per_m2": 0.18, "asymmetry": 0.0, "Vzz_axis": "along c", "isotope": "67Zn", "quadrupole_coupling_size_MHz": 0.544, "highest_NQR_line_MHz": 0.163}}}, "structure": {"cell": {"a": 3.633, "c": 18.201}, "sites": [["Ca", "2g", 0, 0, 0.1968], ["Ca", "2g", 0, 0, 0.399], ["Y", "1a", 0, 0, 0], ["Zn", "1d", 0.5, 0.5, 0.5], ["Zn", "2h", 0.5, 0.5, 0.0917], ["Zn", "2h", 0.5, 0.5, 0.2992]], "relaxed_in": "r²SCAN", "starting_structure": "a calculated one from the Alexandria database"}, "ground_state": {"method": "r²SCAN", "program": "dft", "energy_above_hull_meV_per_atom": 25, "magnetic_order": "none"}, "notes_on_the_results": {"notes": ["At Zn1, a coarser mesh of k-points changes the gradient by 11%.", "At Zn2, a coarser mesh of k-points changes the gradient by 16%.", "At Ca1, Ca2 and Y, a coarser mesh of k-points may change the gradient by up to a quarter, or by 0.04 × 10²¹ V/m² where it is small."]}, "run_times": {"this_property": ["r²SCAN single point with electric field gradients, 2 runs (10 atoms): 13 s (784 k-points) and 17 s (1,734 k-points) on 16 vCPUs (AMD EPYC)."]}}